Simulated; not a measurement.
{"formula": "SrCaMg", "space_group": "I4mm", "property": "relaxed structure and formation energy", "method": {"name": "r²SCAN", "program": "dft", "known_error": "On alloys and other crystals with few anions or none in our tests, it missed measured formation enthalpies by 0.05 eV per atom and volumes by 1.5% on average. Its competing phases and elements may have used any of our builds. Put on one zero, their energies agreed within 0.13 meV per atom in nine of ten, but about one magnetic run in fifty ended in another state."}, "notes": ["A learned potential took the relaxation's first steps, and DFT finished it. No distortion of lower symmetry was looked for, except any that an order of spins or orbitals brings, so the crystal may be unstable against one.", "The hull is built from a list of measured and predicted phases of these elements, in the same method. Most of those were relaxed by a learned potential and then loosely by DFT, which in a few left the potential's cell as it was.", "The states at the Fermi level are averaged over about 0.1 eV.", "The formation energy is relative to fcc Sr (ferromagnetic in r²SCAN, unlike the real metal; the moments lower that metal by about 8 meV per Sr atom), fcc Ca and hcp Mg.", "Our list of phases has no other structure of this formula, so none was compared."], "values": {"formation_energy_eV_per_atom": -0.03, "energy_above_hull_meV_per_atom": 41, "cohesive_energy_eV_per_atom": 1.89, "band_gap_eV": 0.0, "states_at_fermi_level_per_eV_per_atom": 1.18, "unenhanced_sommerfeld_coefficient_mJ_per_K2_per_mol_of_atoms": 2.78, "density_g_per_cm3": 2.14, "volume_Å3_per_atom": 39.33, "magnetic_order": "none", "dimensions_of_bonding": 3, "is_polar": true, "nearest_neighbours_Å": {"Ca–Mg": 3.44, "Sr–Mg": 3.64}, "neighbours": {"Sr": "4 Mg at 3.64 Å, 5 Ca (1 at 4.03 and 4 at 4.15 Å) and 4 Sr at 4.11 Å", "Ca": "4 Mg at 3.44 Å, 5 Sr (1 at 4.03 and 4 at 4.15 Å) and 4 Ca at 4.11 Å", "Mg": "4 Ca at 3.44 Å and 4 Sr at 3.64 Å"}, "lowest_mixture_of_other_formulas": [{"formula": "CaMg2", "space_group": "P6_3/mmc", "share_of_atoms": 0.5, "formation_energy_eV_per_atom": -0.131, "structure_is_from": "the Materials Project"}, {"formula": "Sr2Ca", "space_group": "P-3m1", "share_of_atoms": 0.5, "formation_energy_eV_per_atom": -0.01, "structure_is_from": "our own calculations"}], "energy_above_that_mixture_meV_per_atom": 41}, "structure": {"cell": {"a": 4.107, "c": 13.99}, "sites": [["Sr", "2a", 0, 0, 0], ["Ca", "2a", 0, 0, 0.2884], ["Mg", "2a", 0, 0, 0.6566]], "relaxed_in": "r²SCAN", "before_relaxation": {"source": "a calculated one from the Alexandria database", "space_group": "I4mm", "cell": {"a": 4.123, "c": 13.687}, "sites": [["Sr", "2a", 0, 0, 0], ["Ca", "2a", 0, 0, 0.2908], ["Mg", "2a", 0, 0, 0.6583]]}}, "notes_on_the_results": {"notes": ["The relaxed crystal is itself among the listed phases, one from Alexandria.", "No moments survive from a start with parallel spins."]}, "run_times": {"relaxation_and_ground_state": ["The learned potential PET-MAD, first guess at the structure, which DFT may not use (3 atoms): 16 s on 4 vCPUs (AMD EPYC).", "r²SCAN single point, 3 runs (3 atoms): from 7 s (288 k-points, light settings) to 12 s (288 k-points, spin-polarised, light settings) on 4 vCPUs (AMD EPYC), summing to 29 s.", "r²SCAN relaxation (3 atoms, 400 k-points, 6 steps): 17 s on 4 vCPUs (AMD EPYC).", "r²SCAN relaxation (3 atoms, 1,944 k-points, 5 steps): 15 s on 16 vCPUs (AMD EPYC).", "r²SCAN single point with band energies (3 atoms, 400 k-points, bands at 172 k-points): 11 s on 4 vCPUs (AMD EPYC).", "Together these used 8.9 vCPU-minutes."]}}